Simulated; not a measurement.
{"formula": "Ba3MgNb2O9", "space_group": "P-3m1", "property": "infrared spectrum", "method": {"name": "r²SCAN, from the harmonic vibrations at Γ and the Born charges", "program": "dft", "known_error": "In our tests of r²SCAN on 200 measured infrared and Raman lines of 41 crystals, half of the frequencies were within 1.6% and nine in ten within 7%, soft ones worst, but no intensity was compared with a measurement."}, "notes": ["By symmetry, the optical modes are 4A1g + 5Eg, seen in Raman spectra alone; 7A2u + 9Eu, seen in infrared spectra alone; and 2A1u + A2g, seen in neither.", "The lines are at their harmonic, transverse frequencies. Stability away from Γ wasn't calculated. Intensities are areas, averaged over directions and for a mole of the formula as it's written. A relative one has the largest as 100, and is null where symmetry forbids the line. Brackets give the direction of the field that is absorbed. Only the main shares of the kinetic energy are given. A line with no motion named may still stretch bonds.", "The remaining notes are on the crystal's structure and ground state.", "In a wide-gap oxide of Ti, V, Nb, Ta, Mo or W, the gap in r²SCAN is typically 0 to 15% below the measured edge of absorption, by our tests."], "structure": {"cell": {"a": 5.785, "c": 7.1}, "sites": [["Ba", "1a", 0, 0, 0], ["Ba", "2d", "1/3", "2/3", 0.3331], ["Mg", "1b", 0, 0, 0.5], ["Nb", "2d", "1/3", "2/3", 0.8212], ["O", "3e", 0.5, 0, 0], ["O", "6i", 0.1718, 0.8282, 0.6745]], "relaxed_in": "r²SCAN", "starting_structure": "a measured one from the Crystallography Open Database"}, "values": {"infrared_active_lines": 16, "strongest_line_cm-1": 198, "its_intensity_km_per_mol": 5262, "total_intensity_km_per_mol": 18202, "highest_polar_longitudinal_frequency_cm-1": 790, "lines": [{"frequency_cm-1": 99, "symmetry": "A2u (∥ c)", "relative_intensity": 2, "raman_active": false, "kinetic_energy": "Ba 95%"}, {"frequency_cm-1": 101, "symmetry": "Eg", "relative_intensity": null, "raman_active": true, "kinetic_energy": "Ba 92%"}, {"frequency_cm-1": 102, "symmetry": "A1g", "relative_intensity": null, "raman_active": true, "kinetic_energy": "Ba 94%"}, {"frequency_cm-1": 112, "symmetry": "Eu (⊥ c)", "relative_intensity": 0, "raman_active": false, "kinetic_energy": "Ba 97%"}, {"frequency_cm-1": 138, "symmetry": "Eu (⊥ c)", "relative_intensity": 53, "raman_active": false, "kinetic_energy": "O 45%, Ba 42%"}, {"frequency_cm-1": 141, "symmetry": "A2u (∥ c)", "relative_intensity": 13, "raman_active": false, "kinetic_energy": "Ba 46%, O 31%, Nb 22%"}, {"frequency_cm-1": 165, "symmetry": "Eu (⊥ c)", "relative_intensity": 14, "raman_active": false, "kinetic_energy": "O 87%"}, {"frequency_cm-1": 166, "symmetry": "A1u", "relative_intensity": null, "raman_active": false, "kinetic_energy": "O 100%"}, {"frequency_cm-1": 171, "symmetry": "Eg", "relative_intensity": null, "raman_active": true, "kinetic_energy": "O 70%, Nb 24%"}, {"frequency_cm-1": 179, "symmetry": "A2g", "relative_intensity": null, "raman_active": false, "kinetic_energy": "O 100%"}, {"frequency_cm-1": 198, "symmetry": "Eu (⊥ c)", "relative_intensity": 100, "raman_active": false, "kinetic_energy": "O 57%, Nb 38%", "motion": "stretches Nb–O"}, {"frequency_cm-1": 257, "symmetry": "A1u", "relative_intensity": null, "raman_active": false, "kinetic_energy": "O 100%"}, {"frequency_cm-1": 261, "symmetry": "Eu (⊥ c)", "relative_intensity": 15, "raman_active": false, "kinetic_energy": "O 95%"}, {"frequency_cm-1": 266, "symmetry": "A1g", "relative_intensity": null, "raman_active": true, "kinetic_energy": "Nb 75%, O 20%"}, {"frequency_cm-1": 275, "symmetry": "A2u (∥ c)", "relative_intensity": 62, "raman_active": false, "kinetic_energy": "O 40%, Mg 39%, Nb 19%"}, {"frequency_cm-1": 294, "symmetry": "Eg", "relative_intensity": null, "raman_active": true, "kinetic_energy": "Nb 51%, O 48%"}, {"frequency_cm-1": 315, "symmetry": "Eu (⊥ c)", "relative_intensity": 9, "raman_active": false, "kinetic_energy": "Mg 88%"}, {"frequency_cm-1": 327, "symmetry": "A2u (∥ c)", "relative_intensity": 3, "raman_active": false, "kinetic_energy": "Mg 48%, Nb 26%, O 23%"}, {"frequency_cm-1": 383, "symmetry": "Eg", "relative_intensity": null, "raman_active": true, "kinetic_energy": "O 91%"}, {"frequency_cm-1": 403, "symmetry": "Eu (⊥ c)", "relative_intensity": 0, "raman_active": false, "kinetic_energy": "O 99%"}, {"frequency_cm-1": 429, "symmetry": "A2u (∥ c)", "relative_intensity": 1, "raman_active": false, "kinetic_energy": "O 95%"}, {"frequency_cm-1": 434, "symmetry": "A1g", "relative_intensity": null, "raman_active": true, "kinetic_energy": "O 86%"}, {"frequency_cm-1": 482, "symmetry": "Eu (⊥ c)", "relative_intensity": 11, "raman_active": false, "kinetic_energy": "O 99%", "motion": "stretches Nb–O"}, {"frequency_cm-1": 559, "symmetry": "A2u (∥ c)", "relative_intensity": 26, "raman_active": false, "kinetic_energy": "O 92%", "motion": "stretches Nb–O"}, {"frequency_cm-1": 559, "symmetry": "Eg", "relative_intensity": null, "raman_active": true, "kinetic_energy": "O 89%", "motion": "stretches Nb–O"}, {"frequency_cm-1": 612, "symmetry": "Eu (⊥ c)", "relative_intensity": 38, "raman_active": false, "kinetic_energy": "O 93%", "motion": "stretches Nb–O"}, {"frequency_cm-1": 783, "symmetry": "A1g", "relative_intensity": null, "raman_active": true, "kinetic_energy": "O 94%", "motion": "stretches Nb–O"}, {"frequency_cm-1": 786, "symmetry": "A2u (∥ c)", "relative_intensity": 0, "raman_active": false, "kinetic_energy": "O 99%", "motion": "stretches Nb–O"}]}, "measured": ["The measured highest Raman-active phonon that isn't an LO mode is 789 cm⁻¹, by Raman spectroscopy, on a polycrystal (from a paper on the web site osti.gov).", "A measured frequency includes anharmonicity, which a harmonic one leaves out, and a mode that the measurement doesn't see can lie higher."], "ground_state": {"method": "r²SCAN", "program": "dft", "energy_above_hull_meV_per_atom": 0, "magnetic_order": "none"}, "notes_on_the_results": {"notes": ["The Born charges, as means over directions and each element's atoms, are 2.76 for Ba, 2.86 for Mg, 6.55 for Nb and −2.69 for O."]}, "run_times": {"this_property": ["r²SCAN DFPT Γ-point phonons, permittivity and Born charges with their ground state (15 atoms, 4×4×4 k-mesh, 4×4×4 k-mesh for the density and further k-points of its own for the field's response): 44 s on 16 vCPUs (Intel Xeon)."]}}